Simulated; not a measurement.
{"formula": "SiO2", "space_group": "P3_221", "property": "shifts of the vibrations at Γ with pressure", "method": {"name": "harmonic modes at Γ, from force constants by perturbation theory in r²SCAN, in cells with 2% less and more volume, with the shape and atoms relaxed", "program": "The DFT code, with our own scripts for the modes and their slopes", "known_error": "In our tests on 14 insulators without moments, half of 62 measured slopes, all under 10 cm⁻¹ per GPa, were met within 0.4, and nine in ten within 1.1."}, "notes": ["A Grüneisen parameter is −d ln ν/d ln V, and a slope is that times the frequency over the bulk modulus, both at zero pressure and 0 K.", "In our tests, two codes' Grüneisen parameters differed by up to 0.15 for lines above 170 cm⁻¹, and mostly by up to 0.4 for those from 90 to 150, and none under 90 was compared. For a line near 90 cm⁻¹ that pressure softens fast, they were −5.9 and −4.4.", "Polar modes are taken at their transverse frequencies.", "The remaining notes are on the crystal's structure and ground state.", "The gap in r²SCAN is typically 20 to 30% too narrow, by our tests."], "values": {"highest_mode_slope_cm-1_per_GPa": -3.4, "highest_mode_gruneisen_parameter": -0.11, "least_gruneisen_parameter_of_modes_from_50_cm-1": -0.52, "modes": [{"frequency_cm-1": 130, "symmetry": "E", "allowed_in": "Raman and infrared", "gruneisen_parameter": 1.7, "slope_cm-1_per_GPa": 5.8, "kinetic_energy_and_motion": "O 95%"}, {"frequency_cm-1": 211, "symmetry": "A1", "allowed_in": "Raman", "gruneisen_parameter": 4.4, "slope_cm-1_per_GPa": 23.9, "kinetic_energy_and_motion": "O 80%, Si 20%"}, {"frequency_cm-1": 353, "symmetry": "A1", "allowed_in": "Raman", "gruneisen_parameter": -0.09, "slope_cm-1_per_GPa": -0.8, "kinetic_energy_and_motion": "Si 52%, O 48%"}, {"frequency_cm-1": 361, "symmetry": "A2", "allowed_in": "infrared", "gruneisen_parameter": -0.52, "slope_cm-1_per_GPa": -4.8, "kinetic_energy_and_motion": "O 89%"}, {"frequency_cm-1": 463, "symmetry": "A1", "allowed_in": "Raman", "gruneisen_parameter": 0.72, "slope_cm-1_per_GPa": 8.6, "kinetic_energy_and_motion": "O 94%"}, {"frequency_cm-1": 694, "symmetry": "E", "allowed_in": "Raman and infrared", "gruneisen_parameter": 0.44, "slope_cm-1_per_GPa": 7.9, "kinetic_energy_and_motion": "Si 71%, O 29%"}, {"frequency_cm-1": 795, "symmetry": "E", "allowed_in": "Raman and infrared", "gruneisen_parameter": 0.41, "slope_cm-1_per_GPa": 8.4, "kinetic_energy_and_motion": "Si 78%, O 22%; stretches Si–O"}, {"frequency_cm-1": 1071, "symmetry": "E", "allowed_in": "Raman and infrared", "gruneisen_parameter": 0.02, "slope_cm-1_per_GPa": 0.4, "kinetic_energy_and_motion": "O 76%, Si 24%; stretches Si–O"}, {"frequency_cm-1": 1087, "symmetry": "A1", "allowed_in": "Raman", "gruneisen_parameter": 0.04, "slope_cm-1_per_GPa": 1.2, "kinetic_energy_and_motion": "O 78%, Si 22%; stretches Si–O"}, {"frequency_cm-1": 1163, "symmetry": "E", "allowed_in": "Raman and infrared", "gruneisen_parameter": -0.11, "slope_cm-1_per_GPa": -3.4, "kinetic_energy_and_motion": "O 85%; stretches Si–O"}], "other_modes_as_cm-1_and_gruneisen_parameter": [[264, 0.7], [390, -0.01], [448, 0.57], [493, 0.79], [775, 0.12], [1079, 0.09]], "bulk_modulus_GPa": 39, "percent_change_of_axes_for_1_percent_of_volume": {"a": 0.36, "c": 0.27}}, "measured": ["The measured highest infrared-active phonon that isn't an LO mode is 1157 cm⁻¹, at 1.5 K, by infrared reflectivity, on a single crystal (Winta et al., arXiv:1902.03072, 2019).", "A measured frequency includes anharmonicity, which a harmonic one leaves out, and a mode that the measurement doesn't see can lie higher.", "Measured: bulk modulus 36.5 GPa (quartz, isotropic polycrystalline average).", "Measured: bulk modulus 37 GPa (quartz, adiabatic).", "Measured: bulk modulus 39 GPa (α-quartz)."], "structure": {"cell": {"a": 4.922, "c": 5.417}, "sites": [["Si", "3a", 0.4692, 0, "2/3"], ["O", "6c", 0.1446, 0.7313, 0.5485]], "relaxed_in": "r²SCAN", "starting_structure": "a measured one from the Crystallography Open Database"}, "ground_state": {"method": "r²SCAN", "program": "dft", "energy_above_hull_meV_per_atom": 0, "magnetic_order": "none"}, "notes_on_the_results": {"notes": ["A separate calculation of its harmonic spectrum, by frozen waves, found no imaginary mode at its own wavevectors."]}, "run_times": {"this_property": ["r²SCAN relaxation in a fixed cell, 5 runs (9 atoms, 448 k-points): from 7 s (2 steps) to 24 s (5 steps) on 16 vCPUs, summing to 82 s.", "r²SCAN DFPT Γ-point phonons with their ground state, 3 runs (9 atoms, 5×5×5 k-mesh): 20 to 45 s each on 16 vCPUs (AMD EPYC), summing to 99 s.", "Together these used 48 vCPU-minutes."]}}